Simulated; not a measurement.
{"formula": "Zr2TaZn6", "space_group": "P6/mmm", "property": "optical response and colour of a metal", "method": {"name": "r²SCAN", "program": "dft", "known_error": "In our tests on 21 metals, its reflectance near 633 nm missed the measured one by 4 percentage points in the median, but by 19 to 28 in copper, TiN and AuAl₂, and in an earlier test by 38 in VN."}, "notes": ["The spectrum is that of independent particles, without local fields or spin–orbit coupling. The free electrons' damping isn't calculated, but taken as 0.1 eV. The transitions between bands are smeared by 0.1 eV, and their lifetimes, which would smooth peaks and dips, are left out.", "A reflectance is a flat surface's at normal incidence, and the colour is that of its mirror reflection in daylight. They and ε are means over polarisations. The film is free-standing and has that mean ε, and the sunlight is AM1.5G. The sphere is far smaller than the wavelength, and a value for a range is a mean over photon energy.", "The lowest plasmon is taken as the first energy at which ε₁ rises through zero with an ε₂ under 2, or under 5 if that zero is sharp. The strongest peak of energy loss can lie far higher. Over 8 eV ε₁ often grazes zero, so the plasmon can be many eV wide, and another zero could have counted. Its energy hasn't been tested against measurement."], "structure": {"cell": {"a": 7.385, "c": 3.097}, "sites": [["Zr", "2c", "1/3", "2/3", 0], ["Ta", "1a", 0, 0, 0], ["Zn", "6k", 0.3294, 0, 0.5]], "relaxed_in": "r²SCAN", "starting_structure": "a calculated one from the Alexandria database"}, "values": {"unscreened_plasma_energy_of_free_electrons_eV": 3.58, "least_unscreened_plasma_energy_over_polarisations_eV": 3.0, "polarisation_of_plasmon_and_onset": "along c", "lowest_plasmon_eV": 15.98, "interband_onset_eV": null, "reflectance_percent": {"450 nm": 45, "550 nm": 49, "633 nm": 54, "650 nm": 55}, "permittivity_at_633_nm": {"ε1": 0.78, "ε2": 19}, "interband_ε2": {"0.5 eV": 29, "0.75 eV": 27, "1 eV": 22, "1.25 eV": 20, "1.5 eV": 25, "2 eV": 19, "3 eV": 12, "5 eV": 13}, "colour_CIELAB": {"L*": 76, "a*": 2, "b*": 4, "C*": 5}, "sunlight_absorbed_by_an_opaque_piece_percent": 48, "daylight_through_a_10_nm_film_percent": 27, "width_of_hyperbolic_range_eV": 0.0, "absorption_of_a_small_sphere_in_water_um2_per_um3": {"400 to 700 nm": 16, "700 to 1350 nm": 4.9}, "mean_interband_ε2_from_800_to_2500_nm": 24}, "ground_state": {"method": "r²SCAN", "program": "dft", "energy_above_hull_meV_per_atom": 86, "magnetic_order": "none"}, "notes_on_the_results": {"notes": ["The free electrons' plasma energy is 3.58 eV (3.0 across c and 4.5 along c). The plasmon is given for light polarised along c, where the crystal conducts best. That polarisation's ε₁ first rises through zero at 1.27 eV, but with an ε₂ of 24 that is too damped to count as a plasmon. The lowest zero that is sharp, or has little loss, is the plasmon at 15.98 eV.", "Up to 8 eV, the mean ε₂ of the transitions between bands has local peaks of 17 at 4.8 eV and 11 at 6.2 eV. For light polarised along c, the ε₂ of the transitions between bands is already over 1 at 0.3 eV, the lowest energy that is looked at, so no onset is given. A clear window, in which it stays under 1 just above the plasmon, is looked for only where the plasmon lies under 5 eV.", "At 633 nm, by axis, ε is 4.0 + 21i across c and −5.6 + 16i along c. Depending on the polarisation, it reflects 52% across c and 58% along c, a contrast of 6 points.", "Between 0.5 and 5 eV, a small sphere of it in water absorbs with its most prominent peak at 3.64 eV, where its cross-section for each volume is 30 μm² per μm³ and ε is 1.6 + 9.2i for the polarisation that absorbs most. By 5 eV that cross-section has risen further, to 42. The sphere's plasmon needs ε₁ near −3.5 and a small ε₂.", "From 1.53 eV to 3.20 eV, ε₁ is negative for one polarisation and positive for another, and that is the widest of several such stretches. But to count as hyperbolic it has to be larger in size than ε₂ in both, and no such range is 0.05 eV wide. Within that stretch it comes nearest at 1.73 eV, where ε is 8.2 + 23i across c and −8.7 + 24i along c."]}, "run_times": {"this_property": ["r²SCAN single point with independent-particle optics (9 atoms, 504 k-points, 117 bands, k·p interpolation between the k-points): 52 s on 4 vCPUs (AMD EPYC)."]}}